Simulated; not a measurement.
{"formula": "SrMg3TiN4", "space_group": "I4_1/a", "property": "point defect", "of": {"defect": "Ti on Mg's site", "site": ["Mg", "16f", 0.0237, 0.4078, 0.0626]}, "method": {"name": "HSE06 supercell at one k-point, with the atoms held where r²SCAN left them after a search in PBEsol, and corrected for its size", "program": "VASP 6.6.1, with our DFT code for the band gap and the permittivities, and pydefect 0.10.1 for the correction"}, "notes": ["Where Ti has a partly filled d or f shell, its levels are less sure, since its structures and spins come from semilocal functionals, and a hybrid too can misplace such a shell.", "Each charge's spin was chosen at a k-point that splits degenerate levels, and in PBEsol unless another came close there, so a higher one may be the true one. Only the nearest neighbours are listed, so longer bonds may be left out.", "The remaining notes are on the crystal's structure and ground state.", "The gap in r²SCAN is typically 20 to 30% too narrow, by our tests."], "caution": "Some of these results are doubtful; see the notes after them.", "values": {"host_band_gap_eV": 3.59, "stable_charges": [2, 1, 0, -1], "transition_levels": [{"charges": "+2/+1", "above_valence_band_eV": 2.75, "below_conduction_band_eV": 0.84}, {"charges": "+1/0", "above_valence_band_eV": 3.12, "below_conduction_band_eV": 0.47}, {"charges": "0/-1", "above_valence_band_eV": 3.3, "below_conduction_band_eV": 0.29}]}, "structure": {"origin_choice": 2, "cell": {"a": 11.845, "c": 13.731}, "sites": [["Sr", "16f", 0.2446, 0.0042, 0.3155], ["Mg", "16f", 0.0158, 0.4021, 0.8177], ["Mg", "16f", 0.023, 0.4083, 0.5596], ["Mg", "16f", 0.0237, 0.4078, 0.0626], ["Ti", "16f", 0.0273, 0.4205, 0.31], ["N", "16f", 0.0631, 0.0862, 0.4276], ["N", "16f", 0.0657, 0.0787, 0.1943], ["N", "16f", 0.0758, 0.0759, 0.6864], ["N", "16f", 0.0848, 0.0837, 0.9422]], "relaxed_in": "r²SCAN", "starting_structure": "a guess, made by putting other elements into another crystal's structure, and relaxing or resizing it with learned potentials"}, "ground_state": {"method": "r²SCAN", "program": "our DFT code", "energy_above_hull_meV_per_atom": 0, "magnetic_order": "none"}, "notes_on_the_results": {"notes": ["Charges from +2 to −4 were calculated, in a supercell of 72 atoms whose images lie 10.8 Å apart. There, at one mean-value k-point, away from Γ, VASP relaxed 33 defect structures with PBEsol, and then, with r²SCAN, the best at each charge that the defect held. A relaxation stops, often at its first step in the second functional, once it is predicted to gain under 4 meV more in the first or 8 meV in the second, and that gain is counted. One that runs out of steps may have up to 50 meV left. The size correction (after Kumagai and Oba) uses a static permittivity of 15 to 22 by axis. Of three sites it is on the one that is lowest at a charge of +2, by 0.23 and 0.31 eV in PBEsol. Its other charges were started only there, and on another site its levels may differ.", "VASP then ran HSE06 on seven of the defect's structures and on the perfect cell, with the atoms held. Those are the states that were stable in r²SCAN or might become so, with any other spin that lay lowest in PBEsol but that neither of the two could hold, and the hybrid hasn't tested any other charge. The valence-band top is the perfect cell's highest level, moved by r²SCAN's step from its k-point to the true top, and the gap of 3.6 eV is HSE06's by our DFT code.", "As the Fermi level rises through the gap, the defect's charge goes from +2 to +1, then 0, then −1. (+2/+1) lies 2.75 eV above the valence-band top and 0.84 eV below the conduction-band bottom. (+1/0) lies 3.12 eV above the valence-band top and 0.47 eV below the conduction-band bottom. (0/−1) lies 3.30 eV above the valence-band top and 0.29 eV below the conduction-band bottom.", "Counting from the valence-band top, the study from r²SCAN's energies, in the same gap, has (+2/+1) at 2.46 eV; (+1/−1) unsettled at 3.37 eV. That study's energy at a charge of +1 isn't plain r²SCAN's, whose self-interaction tends to spread a carrier. The trapped electron's energy is taken from its orbital, as calculated in the same structure without that carrier. Not all of that study's levels are settled.", "At a charge of +2, it has 4 N at 1.94 to 1.97 Å, where Mg had 4 N at 2.06 to 2.21 Å. At a charge of +1, with one unpaired electron and 82% of the atoms' spin on one Ti, it has 4 N at 1.96 to 2.09 Å, where Mg had 4 N at 2.06 to 2.21 Å. At a charge of 0, with two unpaired electrons and 65% of the atoms' spin on one Ti, it has 4 N at 2.02 to 2.19 Å, where Mg had 4 N at 2.06 to 2.21 Å. At a charge of −1, with one unpaired electron and 76% of the atoms' spin on one Ti, it has 4 N at 2.00 to 2.31 Å, where Mg had 4 N at 2.06 to 2.21 Å.", "With self-interaction taken out, the study in r²SCAN traps an electron 1.13 eV from the conduction-band bottom, at a charge of +1. Methods can differ by half an eV or more on such a carrier, even on one structure.", "In r²SCAN another spin lay about as low at a charge of −1. The hybrid may not have been run with that spin, so such a charge may be more stable than it seems here.", "The charge 0 is stable by only 0.09 eV, which is within this method's error, so it may not be stable at all. HSE06 often makes so wide a gap too narrow, by a few tenths of an eV or, in the widest, by over 2 eV, so levels may lie further from one edge or both than is given, and one just inside the true gap may be missed."], "on_the_method": {"known_error": "This sort of defect wasn't checked systematically, but donors' levels deeper than 0.1 eV were 0.3 eV from measured ones on average, and anion vacancies' 0.5 eV."}}, "run_times": {"this_property": ["Our DFT code, r²SCAN single point (72 atoms, 16 k-points): 14 s on 16 vCPUs (Intel Xeon).", "Our DFT code, HSE06 single point with band energies (72 atoms, 2×2×2 k-mesh, bands at 2 k-points): 4.5 min on 32 vCPUs (Intel Xeon).", "Our DFT code, r²SCAN single point with band energies (72 atoms, 3×3×3 k-mesh, bands at 4 k-points): 13 s on 16 vCPUs (AMD EPYC).", "Our DFT code, r²SCAN DFPT Γ-point phonons, permittivity and Born charges with their ground state (72 atoms, 16 k-points, further k-points of its own for the field's response): 10 min on 16 vCPUs (Intel Xeon).", "pydefect, finite-size charge corrections, 50 runs: 2 to 3 s each on 4 vCPUs, summing to 1.8 min.", "Its runs, timed or not, include those on the perfect crystal, and the semilocal search for the defect's structures."]}}